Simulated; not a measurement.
{"property": "adsorption energy", "adsorbate": "HBr", "adsorbate_name": "hydrogen bromide", "adsorbate_formula": "HBr", "surface": "bare tetragonal SrTiO₃(001), TiO₂-ended", "series": ["Adsorption of the hydrogen halides on bare tetragonal SrTiO₃(001), TiO₂-ended, changing the halogen", "Adsorption of HBr on bare TiO₂ and SrTiO₃, changing the form and face"], "definition": "The energy of the slab with one adsorbate, less those of the relaxed clean slab and the free adsorbate, so that a negative one means binding. It has no zero-point, thermal or spin–orbit term.", "method": "Plane-wave PAW DFT, with a dipole correction and Gaussian smearing of 0.01 eV, extrapolated to none. r²SCAN+rVV10 relaxed the slabs at a cutoff of 570 eV with a shifted 2×2 mesh. rev-vdW-DF2, RPBE-D3, HSE06-D3 and ωB97M-V are self-consistent single points on those structures, at 510 eV (570 for ωB97M-V). D3 is the dftd3 library's, with zero damping for RPBE and Becke–Johnson damping for HSE06. The free adsorbate is in a box, at Γ. The DFT code's cutoffs are the middle of a smooth edge, and its single points have its search for lower electronic states. The slab's runs have no spin, and that with the adsorbate was tested for a magnetic state.", "slab": "The slab was cut from the bulk crystal, with 5 planes, of which the lowest 2 are held. Its back is bare and relaxed. Its cell has 24 Ti, 64 O and 16 Sr, and one adsorbate on one side, which is 0.83 per nm².", "search": "The learned potential PET-MAD with D3 proposed poses from 80 starts and 24 further moves, and a second search proposed other sites for a product. DFT took a few steps in 19 trials, and went on to relax 11. The search was for the whole molecule, and didn't look for its reactions, whose products may lie much lower. Whichever whole structure was lowest was relaxed further, with a tolerance of 0.005 eV/Å, and 1 that then reacted was dropped, with any similar ones. Starts were put in contact, so a barrier may lie between the gas and a structure here.", "known_errors": "Against 25 measured energies of small molecules on bare MgO, TiO₂ and ZnO, r²SCAN+rVV10 passed our check. It missed them by 0.12 eV on average (20% of their mean), always binding too strongly, and changes between like cases by 0.08 eV (23%). The other methods' errors in the energies were 9% in rev-vdW-DF2, 17% in RPBE-D3, 24% in HSE06-D3 and 19% in ωB97M-V. None of those adsorbates had Br, so this case counts as unchecked. In 76 adsorptions of molecules on silicon and, less often, its oxide and nitride, mostly weak ones, the mean differences from our values corrected to CCSD(T) were 8% (0.05 eV) for r²SCAN+rVV10, 10% for rev-vdW-DF2, 12% for ωB97M-V, 15% for RPBE-D3 and 17% for HSE06-D3. In 70 random cases, two searches that were at least as thorough as this one differed by over 0.05 eV in five (by up to 1.2 eV, or about 50%), and in a sixth only one of them found a minimum with the molecule whole. So a lower structure is missed in a few per cent or more. In 25 cases, 1.3 to 2 times the area moved the energy by 0.02 eV on average (1%), and 0.19 at most. In 27 cases on nine crystalline faces, a slab half as thick again moved it by 0.01 eV on average (1%) and 0.08 at most, but on rutile TiO₂(110) the thickness moved it by up to 0.3 eV (12%).", "notes": ["This slab is the plain cut of the crystal's low-temperature form, and leaves out any reconstruction of the real face."], "adsorption_energy_eV": {"r²SCAN+rVV10": -0.26, "rev-vdW-DF2": -0.21, "RPBE-D3": -0.28, "HSE06-D3": -0.34, "ωB97M-V": -0.27}, "agreement": "The 5 functionals agree on the sign. They span 0.13 eV, or 50% of r²SCAN+rVV10's value.", "lower_product_from_another_start": {"about": "So in r²SCAN+rVV10 the whole adsorbate is at best metastable. The barrier to this wasn't calculated and may be high, and other products may lie lower.", "binding": "It is split into Br (bonded to the surface's Ti) and H (bonded to the surface's O). Within the adsorbate 1 Br–H bond opened.", "energy_from_the_same_zero_eV": {"r²SCAN+rVV10": -1.97, "rev-vdW-DF2": -1.75, "RPBE-D3": -1.89, "HSE06-D3": -2.11, "ωB97M-V": -2.0}}, "in_r²SCAN+rVV10": {"geometry": {"about": "A bond here is a distance within 0.4 Å of the sum of two covalent radii, or 0.3 Å with H.", "binding": "No atom of it is within bonding distance of the surface, and it has no ordinary hydrogen bond.", "pair_that_comes_nearest_to_a_bond_ang": {"adsorbate Br to surface Ti": 3.95}, "height_of_its_lowest_Br_over_the_outermost_O_and_Ti_ang": 2.84, "its_most_changed_bonds_free_and_adsorbed_ang": {"Br–H": [[1.418, 1.423]]}, "largest_move_in_the_slab_but_for_H_ang": {"O": 0.01}, "shortest_distance_to_its_periodic_images_ang": 11.0}, "parts_of_the_energy_eV": {"straining_the_slab": 0.0, "straining_the_adsorbate": 0.0, "joining_the_two_in_those_shapes": -0.26}, "rVV10's_term_within_the_whole_eV": -0.13, "bader_charges_e": {"net_on_the_adsorbate's_atoms": -0.01}, "dipole_of_the_free_adsorbate_debye": 0.83, "shift_of_the_vacuum_level_on_adsorption_eV": -0.21, "vibrations": {"about": "Harmonic and unscaled. The slab is fixed. Modes against the surface are rough, and those under 100 cm⁻¹ aren't listed.", "free_per_cm": [2640], "adsorbed_per_cm": [2603, 219, 212], "change_of_zero_point_energy_on_adsorption_eV": 0.03}, "structure": {"about": "In Å, from the slab's nearest atom, with z along the outward normal.", "cell_ang": [[11.005, 0.0, 0.0], [0.0, 11.005, 0.0], [0.0, 0.0, 25.0]], "adsorbate": ["Br 1.20 1.29 2.83", "H 1.26 1.28 4.25"], "nearest_atoms_of_the_slab": ["O 0.00 0.00 0.00", "O -0.02 2.75 0.01", "O 2.75 -0.01 -0.01", "O 2.73 2.73 0.01", "Ti 1.24 -1.40 -0.07", "Ti -1.52 1.36 -0.07", "Ti 3.99 1.36 -0.07", "Ti 1.23 4.11 -0.07", "Sr 1.28 1.35 -1.82", "O -2.75 -0.01 0.00"]}}, "orbital_levels_from_the_vacuum_eV": {"about": "A thin slab's edges differ from a thick crystal's, and may be those of either face. An empty level within 1.2 eV of the vacuum is left out.", "r²SCAN+rVV10": {"clean_slab_over_the_whole_zone": {"highest_filled": -5.5, "lowest_empty": -3.78}, "free_adsorbate": {"highest_filled": -7.74}, "clean_slab_on_the_mesh": {"highest_filled": -5.65, "lowest_empty": -3.76}, "with_the_adsorbate_on_the_mesh": {"highest_filled": -5.44, "lowest_empty": -3.55, "shares_of_those_on_the_adsorbate": [0.0, 0.0]}}, "HSE06": {"clean_slab_over_the_whole_zone": {"highest_filled": -6.16, "lowest_empty": -3.3}, "free_adsorbate": {"highest_filled": -8.37}, "clean_slab_on_the_mesh": {"highest_filled": -6.31, "lowest_empty": -3.28}, "with_the_adsorbate_on_the_mesh": {"highest_filled": -6.12, "lowest_empty": -3.08, "shares_of_those_on_the_adsorbate": [0.0, 0.0]}}}, "runs_below": "They are those on the slab with its adsorbate, and any that ran out of memory. The references' had like inputs, and are left out with their warnings. The first steps were stopped after six on purpose, which the DFT code can call a failure.", "run_times": ["search for poses with the learned potential PET-MAD-S 1.6.0 and D3 (106 atoms): 695 s on 16 vCPUs (Intel Xeon).", "r²SCAN+rVV10 first steps from several poses in the DFT code, 5 runs (106 atoms): 523 to 1,110 s each on 8 vCPUs (AMD EPYC, Intel Xeon).", "r²SCAN+rVV10 relaxation, 13 runs (106 atoms): 64 to 880 s each on 8 vCPUs (AMD EPYC, Intel Xeon).", "relaxations with a learned potential, and not DFT (106 atoms): 12 s on one shared H100.", "r²SCAN+rVV10 forces at displaced structures, for vibrations, in the DFT code, 2 runs (106 atoms): 572 to 1,621 s each on 8 vCPUs (AMD EPYC, Intel Xeon).", "r²SCAN+rVV10 single point, 4 runs (106 atoms): 199 to 758 s each on 16 vCPUs (AMD EPYC, Intel Xeon).", "rev-vdW-DF2 and RPBE single points, 2 runs (106 atoms): 92 to 132 s each on 8 vCPUs (AMD EPYC, Intel Xeon).", "run in the DFT code that needed more memory, 6 runs: 654 to 1,444 s each on 8 vCPUs (AMD EPYC, Intel Xeon).", "HSE06 single point, 2 runs (106 atoms): 747 to 2,034 s each on 16 vCPUs (AMD EPYC, Intel Xeon).", "ωB97M-V single point, 2 runs (106 atoms): 1,975 to 6,907 s each on 16 vCPUs (AMD EPYC, Intel Xeon)."]}